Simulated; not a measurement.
{"formula": "TmRu3B2", "space_group": "P6/mmm", "property": "orbital make-up of the electronic states", "method": {"name": "r²SCAN, with Löwdin's projections of the states", "program": "our DFT code", "known_error": "In our tests on 61 crystals, our DFT code and VASP agreed within 0.05 eV on a centre and 1 point on a share nine times in ten, but another choice of orbitals often changes a share by 10 to 60% of itself, and typically moves a centre by 0.1 eV, or by 0.3 for an early metal's d and 0.7 for a metal's p."}, "notes": ["Our DFT code projects the states on free atoms' orbitals, made orthogonal by Löwdin's method, and our own script averages over energy, so counts and shares are approximate.", "A shell's centre is the mean energy of the middle 80% of its filled states, over all its element's atoms, and its marks are the means around their 10% and 90% points. Its count includes its share of the bonds, so a formally empty shell has one too.", "Energies are from the Fermi level, and states are counted down to −12 eV, or −17 for Tm 5d and B 2p. A shell may have gaps between its marks, so its centre is a mean and needn't be a level. Weight in a distant band can pull a mark far out, and the centre too.", "Densities of states are of both spins, and are converged to about 5%, except beside narrow peaks and in dips. Those at the Fermi level are averaged over about 0.1 eV, so beside a steep edge they take in its tail.", "The rest of the states lies in shells that aren't named, such as most elements' outer s, or in no orbital, as between the atoms. Most metals' empty p shells aren't projected on, so their neighbours' counts and shares take in part of that weight.", "The d shell of Tm is wide enough to take in part of the neighbours' states, so its weight in the filled states and at the Fermi level can be too high.", "The remaining notes are on the crystal's structure and ground state.", "Tm is calculated as trivalent, with its 4f electrons held in the core, so their moment and levels are left out. Its PAW file is pslibrary's, regenerated with an added f projector that was set by agreement with VASP."], "structure": {"cell": {"a": 5.446, "c": 3.01}, "sites": [["Tm", "1a", 0, 0, 0], ["Ru", "3g", 0.5, 0, 0.5], ["B", "2c", "1/3", "2/3", 0]], "relaxed_in": "r²SCAN", "starting_structure": "a measured one from the Crystallography Open Database"}, "values": {"filled_shells": {"Tm 5d": {"electrons_per_atom": 1.9, "centre_eV": -2.41, "lower_mark_eV": -6.1, "upper_mark_eV": -0.6}, "Ru 4d": {"electrons_per_atom": 7.2, "centre_eV": -2.69, "lower_mark_eV": -5.9, "upper_mark_eV": -0.5}, "B 2p": {"electrons_per_atom": 2.4, "centre_eV": -3.95, "lower_mark_eV": -6.0, "upper_mark_eV": -1.3}}, "states_at_the_fermi_level_per_eV_per_atom": 0.59, "mean_states_per_eV_per_atom_in_ranges_from_the_fermi_level": {"−1.5 to 0 eV": 0.99, "−0.3 to 0 eV": 0.68, "0 to 0.3 eV": 0.58, "0 to 1.5 eV": 0.37}, "shares_at_the_fermi_level_percent": {"Ru 4d": 85, "B 2p": 7, "Tm 5d": 4, "the rest": 3}, "states_at_the_fermi_level_per_eV_per_atom_of_its_element": {"Tm 5d": 0.14, "Ru 4d": 1.01, "B 2p": 0.13}}, "ground_state": {"method": "r²SCAN", "program": "our DFT code", "energy_above_hull_meV_per_atom": 28, "magnetic_order_without_4f_moments": "none"}, "notes_on_the_results": {"notes": ["Within 1.5 eV of the Fermi level the density of states, per eV and atom and averaged over about 0.1 eV, is highest (1.39) at −1.15 eV. It stays above half of that from −1.53 to −0.18 eV, which reaches beyond those 1.5 eV. Within 1.5 eV of the Fermi level it is lowest (0.18) at +0.85 eV."]}, "run_times": {"this_property": ["Our DFT code, r²SCAN single point with density of states (6 atoms, 768 k-points, 4,312-point k-mesh for the density of states): 16 s on 4 vCPUs (AMD EPYC)."]}}